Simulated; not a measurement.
{"formula": "Ca2SiO4", "space_group": "P2_1/c", "property": "point defect", "of": {"defect": "La on Ca's site", "site": ["Ca", "4e", 0.017, 0.0023, 0.2985]}, "method": {"name": "HSE06 supercell at one k-point, with the atoms held where r²SCAN left them after a search in PBEsol, and corrected for its size", "program": "VASP 6.6.1, with our DFT code for the band gap and the permittivities, and pydefect 0.10.1 for the correction", "known_error": "Twenty donors' levels were 0.13 eV from measured ones on average, but the eight deeper than 0.1 eV were 0.3 off and the worst 1.2."}, "notes": ["Where La has a partly filled d or f shell, its levels are less sure, since its structures and spins are r²SCAN's, and a hybrid too can misplace such a shell.", "Only the nearest neighbours are listed, so longer bonds may be left out.", "The remaining notes are on the crystal's structure and ground state.", "A real form can lie above another if it is made at high pressure or temperature. DFT can also misrank two forms, as r²SCAN puts rutile above anatase, and hcp Co above bcc.", "The gap in r²SCAN is typically 20 to 30% too narrow, by our tests."], "caution": "Some of these results are doubtful; see the notes after them.", "structure": {"cell": {"a": 5.505, "b": 6.738, "c": 10.387, "beta": 117.03}, "sites": [["Ca", "4e", 0.017, 0.0023, 0.2985], ["Ca", "4e", 0.2952, 0.6562, 0.5688], ["Si", "4e", 0.3494, 0.2184, 0.5817], ["O", "4e", 0.1499, 0.1679, 0.1375], ["O", "4e", 0.2752, 0.1704, 0.9271], ["O", "4e", 0.2755, 0.5138, 0.0583], ["O", "4e", 0.3287, 0.7501, 0.3066]], "relaxed_in": "r²SCAN", "starting_structure": "a measured one from the Crystallography Open Database"}, "values": {"host_band_gap_eV": 6.64, "stable_charges": null, "transition_levels": [{"charges": "+1/0", "above_valence_band_eV": null, "below_conduction_band_eV": null}, {"charges": "0/-1", "above_valence_band_eV": null, "below_conduction_band_eV": null}]}, "ground_state": {"method": "r²SCAN", "program": "our DFT code", "energy_above_hull_meV_per_atom": 14, "magnetic_order": "none"}, "notes_on_the_results": {"notes": ["Charges from +1 to −1 were calculated, in a supercell of 112 atoms whose images lie 11.5 Å apart. There, at one mean-value k-point, away from Γ, VASP relaxed ten defect structures with PBEsol, and then, with r²SCAN, the best at each charge that the defect held. A relaxation stops, often at its first step in the second functional, once it is predicted to gain under 4 meV more in the first or 8 meV in the second, and that gain is counted. One that runs out of steps may have up to 50 meV left. The size correction (after Kumagai and Oba) uses a static permittivity of 11.0 to 13.6 by axis. Of two sites it is on the one that is lowest at a charge of +1, by 0.21 eV in PBEsol. Its other charges were started only there, and on another site its levels may differ.", "VASP then ran HSE06 on three of the defect's structures and on the perfect cell, with the atoms held. Those are the states that were stable in r²SCAN or might become so, and the hybrid hasn't tested any other charge. The valence-band top is the perfect cell's highest level, moved by r²SCAN's step from its k-point to the true top, and the gap of 6.6 eV is HSE06's by our DFT code.", "The study in r²SCAN has these doubts. At a charge of 0 the electron settles on La, whose empty 4f levels r²SCAN puts too low, so that charge's energy and levels aren't settled. Whether a charge more negative than 0 is stable isn't known, since that turns on an energy that this method can't give. The hybrid ran only on its structures, so a level beside a charge of 0 isn't settled here either.", "As the Fermi level rises through the gap, the defect's charge seems to go from +1 to 0, then −1. (+1/0) isn't settled, and came out 5.92 eV above the valence-band top and 0.73 eV below the conduction-band bottom. (0/−1) isn't settled, and came out 6.20 eV above the valence-band top and 0.45 eV below the conduction-band bottom.", "Counting from the valence-band top, the study from r²SCAN's energies, in the same gap, has (+1/0) at 5.80 eV; (0/−1) at 6.18 eV. Not all of that study's levels are settled.", "At a charge of +1, it has 8 O at 2.42 to 2.60 Å, where Ca had 8 O at 2.39 to 2.64 Å. At a charge of 0, with one unpaired electron and 53% of the atoms' spin on one La, it has 8 O at 2.44 to 2.70 Å, where Ca had 8 O at 2.39 to 2.64 Å. At a charge of −1, it has 8 O at 2.44 to 2.74 Å and 1 Si at 2.80 Å, where Ca had 8 O at 2.39 to 2.64 Å.", "HSE06 often makes so wide a gap too narrow, by a few tenths of an eV or, in the widest, by over 2 eV, so levels may lie further from one edge or both than is given, and one just inside the true gap may be missed.", "The remaining notes are on the crystal's structure and ground state.", "The crystal lies 14 meV per atom above another structure of this formula, a measured one (COD 9014595) in space group Pnma."]}, "run_times": {"this_property": ["Our DFT code, r²SCAN single point (28 atoms, 30 k-points): 12 s on 4 vCPUs (AMD EPYC).", "Our DFT code, HSE06 single point (28 atoms, 18 k-points): 55 s on 16 vCPUs (AMD EPYC).", "Our DFT code, r²SCAN single point with band energies (28 atoms, 72 k-points, bands at 4 k-points): 8 s on 16 vCPUs (AMD EPYC).", "Our DFT code, r²SCAN DFPT Γ-point phonons, permittivity and Born charges with their ground state (28 atoms, 30 k-points, further k-points of its own for the field's response): 61 s on 16 vCPUs (AMD EPYC).", "pydefect, finite-size charge corrections, 11 runs: 2 to 3 s each on 4 vCPUs, summing to 25 s.", "Its runs, timed or not, include those on the perfect crystal, and the semilocal search for the defect's structures."]}}